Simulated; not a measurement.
{"formula": "CsB7O10(OH)2", "space_group": "C2/c", "property": "electric field gradients and quadrupole couplings", "method": {"name": "r²SCAN", "program": "dft", "known_error": "In our tests on 74 crystals, 83 quadrupole couplings of various elements lay typically 10% from the measured ones, and within 25% four times in five, though small ones can be far off."}, "notes": ["The gradients are for atoms at rest. Vzz is the tensor's principal value of largest size. A coupling is the size of eQVzz/h, for the isotope's tabulated quadrupole moment Q (Stone, IAEA, INDC(NDS)-0833, 2021). A site's number counts its element's sites in the structure's order.", "Our tests had no ²H. Where water or a CH₃, NH₃ or NH₄ group turns, a measured coupling is an average, and can be far smaller.", "The remaining notes are on the crystal's structure and ground state.", "The gap in r²SCAN is typically 20 to 30% too narrow, by our tests."], "values": {"sites": {"Cs": {"Vzz_1e21_V_per_m2": 4.89, "asymmetry": 0.15, "isotope": "133Cs", "quadrupole_coupling_size_MHz": 0.406, "highest_NQR_line_MHz": 0.087}, "H": {"Vzz_1e21_V_per_m2": 3.5, "asymmetry": 0.06, "isotope": "2H", "quadrupole_coupling_size_MHz": 0.242, "highest_NQR_line_MHz": 0.185}, "B1": {"Vzz_1e21_V_per_m2": -0.37, "asymmetry": 0.16, "Vzz_axis": "at 41° to its shortest bond (to O)", "isotope": "11B", "quadrupole_coupling_size_MHz": 0.366, "highest_NQR_line_MHz": 0.184}, "B2": {"Vzz_1e21_V_per_m2": 2.55, "asymmetry": 0.2, "Vzz_axis": "at 89° to its shortest bond (to O)", "isotope": "11B", "quadrupole_coupling_size_MHz": 2.5, "highest_NQR_line_MHz": 1.26}, "B3": {"Vzz_1e21_V_per_m2": 2.59, "asymmetry": 0.21, "Vzz_axis": "at 89° to its shortest bond (to O)", "isotope": "11B", "quadrupole_coupling_size_MHz": 2.54, "highest_NQR_line_MHz": 1.28}, "B4": {"Vzz_1e21_V_per_m2": 2.56, "asymmetry": 0.18, "Vzz_axis": "at 90° to its shortest bond (to O)", "isotope": "11B", "quadrupole_coupling_size_MHz": 2.52, "highest_NQR_line_MHz": 1.27}, "O1": {"Vzz_1e21_V_per_m2": 7.83, "asymmetry": 0.53, "isotope": "17O", "quadrupole_coupling_size_MHz": 4.85, "highest_NQR_line_MHz": 1.39}, "O2": {"Vzz_1e21_V_per_m2": 8.44, "asymmetry": 0.36, "isotope": "17O", "quadrupole_coupling_size_MHz": 5.23, "highest_NQR_line_MHz": 1.53}, "O3": {"Vzz_1e21_V_per_m2": 7.64, "asymmetry": 0.06, "isotope": "17O", "quadrupole_coupling_size_MHz": 4.73, "highest_NQR_line_MHz": 1.42}, "O4": {"Vzz_1e21_V_per_m2": 10.9, "asymmetry": 0.19, "isotope": "17O", "quadrupole_coupling_size_MHz": 6.76, "highest_NQR_line_MHz": 2.01}, "O5": {"Vzz_1e21_V_per_m2": 9.2, "asymmetry": 0.63, "isotope": "17O", "quadrupole_coupling_size_MHz": 5.69, "highest_NQR_line_MHz": 1.6}, "O6": {"Vzz_1e21_V_per_m2": 9.74, "asymmetry": 0.7, "isotope": "17O", "quadrupole_coupling_size_MHz": 6.03, "highest_NQR_line_MHz": 1.68}}}, "structure": {"cell": {"a": 9.111, "b": 9.582, "c": 11.967, "beta": 97.97}, "sites": [["Cs", "4e", 0, 0.1874, 0.25], ["H", "8f", 0.1438, 0.4619, 0.8083], ["B", "4e", 0, 0.7785, 0.25], ["B", "8f", 0.078, 0.1631, 0.9485], ["B", "8f", 0.1096, 0.3359, 0.5952], ["B", "8f", 0.2241, 0.4976, 0.4659], ["O", "8f", 0.0136, 0.2648, 0.5155], ["O", "8f", 0.0767, 0.134, 0.8389], ["O", "8f", 0.1109, 0.3135, 0.7069], ["O", "8f", 0.1321, 0.4718, 0.3686], ["O", "8f", 0.1665, 0.0967, 0.0351], ["O", "8f", 0.212, 0.4269, 0.5632]], "relaxed_in": "r²SCAN", "starting_structure": "a measured one from the Crystallography Open Database"}, "ground_state": {"method": "r²SCAN", "program": "dft", "energy_above_hull_meV_per_atom": 0, "magnetic_order": "none"}, "notes_on_the_results": {"notes": ["By Löwdin's projections, B2's p orbital along the axis of Vzz holds 0.51 electrons, and the two across it 0.61 each on average; B3's p orbital along the axis of Vzz holds 0.50 electrons, and the two across it 0.61 each on average; B4's p orbital along the axis of Vzz holds 0.50 electrons, and the two across it 0.60 each on average. These counts move charge from anions to cations, so they compare only between sites with like neighbours, and to about 0.03 electron. In our tests an imbalance of under 0.2 electron followed the gradient poorly."]}, "run_times": {"this_property": ["r²SCAN single point with electric field gradients (44 atoms, 96 k-points): 14 s on 16 vCPUs (AMD EPYC).", "r²SCAN single point (44 atoms, 96 k-points): 28 s on 16 vCPUs (AMD EPYC).", "Together these used 11 vCPU-minutes."]}}